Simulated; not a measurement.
{"material": "amorphous SiO₂/largely crystalline HfO₂ with an oxide layer of 50% Ac and 50% P", "family": "dipole layers between amorphous silica and largely crystalline hafnia", "design": {"dopant": "P", "codopant": "Ac", "share": 50}, "added_cations_1e14_per_cm2": {"Ac": 3.63, "P": 3.63}, "method": "Learned potentials made this structure. NEP89 quenched the two films, and PET-MAD relaxed them, and then, with every mass set to 25 u, melted the middle of the stack at 5000 K, held it at 3200 K for 4.5 ps, cooled it to 1400 K in 9 ps and then to 100 K, and relaxed it. r²SCAN at 500 eV (PAW, Γ point, dipole correction) then relaxed it for up to 12 steps, towards 0.12 eV/Å. Atoms tagged 0 stayed where the potentials put them, and those tagged 2 moved as one body. The undoped stacks' and crystalline oxides' values were calculated beforehand in the DFT code, with the same PAW files. A threshold shift is the vacuum step of a blank, which is the same stack with a layer of HfO₂, less this stack's. In trials with P alone, no chain of bonds joined the silica to the hafnia in 3 of 16 cells. The shift of such a cell is that of two separate faces with the oxide between them, and not of a bonded gate stack.", "check_against_measurements": "This method missed its check: for six elements, differences between mean shifts were 0.32 V off, where 0.25 was allowed and predicting no change gives 0.44. That supports a large change's direction, and not its size. The other quantities are unchecked. No measured shift was compared for Ac. No measured shift was compared for P.", "limits": "There is no silicon channel, gate metal or fixed charge, and the layer was put at the interface by hand. The potentials have no explicit long-range electrostatics. PET-MAD's energies favour large dipoles more than r²SCAN's do, so it probably exaggerates differences between layers. The slab's free faces can set its gap. The melt's height is fixed by an assumed volume for each oxide, which the added thickness mostly repeats.", "note": "This is one small glass. Its step scatters from glass to glass by 0.6 to 1.2 V, depending on the layer, so only the mean of many is a prediction. A state's shares are as the DFT code divides it among the atoms, and another division would give other shares.", "zero_of_the_shifts": "The blank only adds HfO₂ to HfO₂, which should shift nothing, yet its vacuum step lies 0.26 ± 0.05 V from that of the stack with no layer, for an unknown cause. So the zero of these shifts is unsure by about that much, and those from the blank were mostly more negative than the measured ones.", "threshold_shift_of_all_cells_V": {"mean": -0.328, "standard_error": 0.091, "cells": 127, "mean_from_the_stack_with_no_layer": -0.067}, "r2SCAN": {"vacuum_step_hafnia_less_silica_eV": 0.231, "slab_gap_eV": 3.494, "highest_filled_state_shares": {"Si": 0.0, "O": 0.96, "Hf": 0.04, "P": 0.0, "Ac": 0.0}, "lowest_empty_state_shares": {"Si": 0.14, "O": 0.62, "Hf": 0.01, "P": 0.01, "Ac": 0.22}, "threshold_shift_V": -1.925, "largest_force_left_eV_per_angstrom": 0.1, "dopants": {"Ac": {"effective_coordination_number": 5.66, "oxygen_bond_angstrom": 2.534, "share_of_its_oxygens_on_Si": 0.14, "share_of_its_oxygens_on_Hf": 0.68}, "P": {"effective_coordination_number": 3.91, "oxygen_bond_angstrom": 1.534, "share_of_its_oxygens_on_Si": 0.13, "share_of_its_oxygens_on_Hf": 0.47}}, "Si_O_Si_bridges": 46, "oxygens_on_one_Si": 4, "O_O_bonds": 0}, "structure_from_the_learned_potentials": {"cell_angstrom": [10.5, 10.5, 30.0], "elements": "Si O O O O O Si O O O O O Si Si O Si O O O Si O O O Si O Si Si Si O O Si Si O Si Si Si O O O Si Si O Si O O Si O O O O O Si O Si O O O O Si O Si O Si O O O O O O O O O O O O O O O Hf Hf O O O O O Hf Hf Hf Hf O O O O O O O Hf O Hf Hf O Hf O Hf Hf O O O O O Hf O O O O O O Hf O O O Hf O O Hf Hf O Hf O O Hf O Hf Hf O Hf O O O O O O Hf Hf P O Ac O O O O O P Ac O P O O Ac O O O P Ac O O O O", "tags": "110111110011111110000100100001110110001000001000001010101010001011100111111222121221212111212211212222212221112112122112121111122212212211122211111111111111111111111111", "positions_angstrom": [[9.969, 1.647, 11.692], [0.971, 5.502, 12.559], [5.498, 1.942, 7.717], [5.495, 7.763, 11.916], [8.367, 1.344, 11.918], [3.557, 7.726, 10.086], [2.522, 6.668, 9.386], [9.176, 5.091, 13.992], [8.62, 5.064, 6.617], [3.021, 6.167, 7.923], [3.225, 1.113, 12.472], [7.519, 3.37, 10.597], [4.941, 8.459, 10.56], [7.195, 2.456, 11.911], [3.911, 5.822, 12.536], [7.539, 4.707, 14.216], [6.271, 5.483, 11.135], [2.45, 4.68, 5.714], [6.457, 4.384, 7.946], [3.416, 8.642, 6.178], [3.221, 0.674, 7.357], [8.141, 5.741, 9.219], [1.993, 8.897, 6.974], [6.089, 3.212, 6.895], [7.368, 4.472, 15.805], [8.752, 9.887, 7.239], [2.376, 6.126, 6.408], [6.188, 8.374, 7.729], [5.011, 3.895, 5.891], [3.858, 1.659, 9.863], [2.508, 5.105, 12.067], [4.382, 1.032, 11.268], [9.232, 0.253, 5.94], [7.724, 4.982, 10.579], [10.011, 4.724, 12.601], [0.744, 7.982, 7.501], [3.233, 3.182, 7.71], [9.786, 8.64, 7.412], [1.139, 7.509, 9.061], [7.53, 5.58, 7.733], [8.826, 3.444, 6.518], [0.48, 1.343, 7.557], [0.002, 1.269, 5.998], [3.533, 9.895, 5.148], [2.401, 5.428, 10.456], [3.462, 3.5, 6.11], [7.404, 2.807, 6.047], [4.726, 8.61, 7.111], [8.807, 0.345, 8.558], [3.287, 2.171, 5.203], [6.458, 5.874, 13.692], [3.953, 1.818, 8.259], [0.422, 0.438, 12.126], [2.821, 0.724, 5.751], [2.68, 3.592, 12.652], [9.991, 2.781, 5.59], [5.727, 1.752, 11.777], [9.069, 2.975, 8.06], [5.518, 6.2, 12.381], [6.768, 6.92, 7.311], [9.789, 1.638, 8.617], [0.836, 6.633, 6.57], [2.784, 2.276, 13.56], [7.237, 9.408, 7.065], [4.485, 9.941, 11.038], [10.278, 1.91, 10.11], [10.252, 3.134, 12.4], [3.229, 7.18, 5.497], [1.272, 0.677, 5.236], [9.013, 5.345, 11.495], [7.236, 3.415, 13.241], [6.02, 8.508, 9.355], [3.711, 2.287, 20.631], [8.823, 5.524, 21.182], [6.695, 3.346, 18.79], [10.079, 5.399, 24.803], [2.022, 5.405, 24.842], [7.59, 3.657, 23.034], [4.697, 4.058, 20.616], [0.874, 0.15, 24.423], [0.385, 10.146, 20.062], [10.117, 3.649, 22.846], [2.023, 8.898, 24.842], [10.447, 5.673, 17.249], [4.824, 5.411, 24.784], [0.218, 7.066, 15.589], [3.455, 8.904, 23.308], [8.119, 3.854, 20.284], [0.64, 3.716, 17.802], [0.791, 7.297, 19.67], [4.826, 1.91, 24.786], [9.314, 9.311, 18.208], [10.116, 7.151, 22.846], [4.865, 7.156, 22.826], [1.433, 1.73, 18.28], [8.303, 2.081, 21.085], [8.707, 5.407, 23.33], [4.295, 7.409, 19.028], [8.707, 1.907, 23.33], [0.875, 7.152, 24.425], [7.592, 7.159, 23.035], [6.115, 0.159, 24.418], [4.824, 8.908, 24.782], [2.654, 6.059, 19.353], [0.876, 3.65, 24.425], [2.336, 0.151, 23.024], [4.864, 3.654, 22.83], [2.795, 9.997, 18.666], [0.792, 8.294, 17.009], [9.215, 3.506, 18.57], [6.117, 3.658, 24.417], [5.154, 0.324, 19.272], [2.778, 8.829, 21.19], [7.264, 5.409, 24.847], [0.478, 0.359, 16.137], [2.339, 3.654, 23.028], [10.08, 8.907, 24.802], [9.604, 7.293, 18.24], [4.486, 0.187, 15.922], [2.026, 1.9, 24.842], [8.887, 8.546, 21.122], [6.117, 7.158, 24.414], [7.77, 6.785, 18.894], [4.225, 4.727, 18.833], [7.326, 7.01, 20.854], [7.751, 2.869, 17.193], [1.498, 4.488, 19.328], [3.456, 1.903, 23.31], [7.267, 1.91, 24.852], [7.589, 0.16, 23.036], [3.447, 1.425, 18.865], [7.264, 8.91, 24.848], [3.455, 5.406, 23.31], [4.334, 9.1, 19.958], [2.336, 7.154, 23.023], [8.707, 8.909, 23.329], [0.039, 8.42, 14.151], [4.017, 2.312, 14.63], [6.418, 5.116, 20.759], [4.863, 0.157, 22.829], [10.084, 1.901, 24.799], [10.115, 0.147, 22.843], [0.841, 10.148, 18.105], [0.638, 8.591, 21.153], [4.98, 9.356, 15.072], [2.807, 6.269, 17.272], [8.324, 9.762, 15.692], [4.141, 2.263, 17.148], [1.429, 1.865, 14.391], [3.416, 5.444, 21.174], [4.229, 5.155, 15.587], [9.46, 1.091, 14.382], [2.791, 5.35, 16.022], [7.779, 0.049, 19.873], [8.003, 0.968, 17.456], [0.1, 1.557, 15.246], [6.224, 8.676, 20.602], [6.222, 9.803, 14.329], [5.619, 6.151, 17.336], [6.224, 2.059, 15.791], [10.138, 2.757, 16.082], [3.749, 9.029, 14.245], [4.77, 1.735, 15.878], [1.708, 9.214, 12.845], [8.812, 7.451, 16.281], [2.088, 4.027, 16.35], [5.364, 8.344, 16.144], [1.94, 6.098, 14.962]]}, "structure_after_r2SCAN": {"cell_angstrom": [10.5, 10.5, 30.0], "elements": "Si O O O O O Si O O O O O Si Si O Si O O O Si O O O Si O Si Si Si O O Si Si O Si Si Si O O O Si Si O Si O O Si O O O O O Si O Si O O O O Si O Si O Si O O O O O O O O O O O O O O O Hf Hf O O O O O Hf Hf Hf Hf O O O O O O O Hf O Hf Hf O Hf O Hf Hf O O O O O Hf O O O O O O Hf O O O Hf O O Hf Hf O Hf O O Hf O Hf Hf O Hf O O O O O O Hf Hf P O Ac O O O O O P Ac O P O O Ac O O O P Ac O O O O", "tags": "110111110011111110000100100001110110001000001000001010101010001011100111111222121221212111212211212222212221112112122112121111122212212211122211111111111111111111111111", "positions_angstrom": [[10.053, 1.702, 11.669], [1.054, 5.565, 12.467], [5.498, 1.942, 7.717], [5.582, 7.806, 11.88], [8.442, 1.382, 11.816], [3.593, 7.791, 10.062], [2.557, 6.721, 9.373], [9.282, 5.142, 13.902], [8.62, 5.064, 6.617], [3.021, 6.167, 7.923], [3.344, 1.163, 12.431], [7.612, 3.429, 10.535], [4.994, 8.497, 10.551], [7.29, 2.506, 11.844], [4.01, 5.87, 12.449], [7.663, 4.766, 14.126], [6.339, 5.532, 11.066], [2.45, 4.68, 5.714], [6.457, 4.384, 7.946], [3.416, 8.642, 6.178], [3.221, 0.674, 7.357], [8.193, 5.778, 9.173], [1.993, 8.897, 6.974], [6.089, 3.212, 6.895], [7.498, 4.574, 15.713], [8.752, 9.887, 7.239], [2.376, 6.126, 6.408], [6.188, 8.374, 7.729], [5.011, 3.895, 5.891], [3.877, 1.666, 9.849], [2.594, 5.167, 12.013], [4.478, 1.073, 11.24], [9.232, 0.253, 5.94], [7.803, 5.035, 10.549], [10.105, 4.794, 12.517], [0.744, 7.982, 7.501], [3.233, 3.182, 7.71], [9.786, 8.64, 7.412], [1.158, 7.536, 9.052], [7.53, 5.58, 7.733], [8.826, 3.444, 6.518], [0.48, 1.343, 7.557], [0.002, 1.269, 5.998], [3.533, 9.895, 5.148], [2.471, 5.478, 10.404], [3.462, 3.5, 6.11], [7.404, 2.807, 6.047], [4.726, 8.61, 7.111], [8.807, 0.345, 8.558], [3.287, 2.171, 5.203], [6.603, 5.951, 13.606], [3.953, 1.818, 8.259], [0.554, 0.526, 12.045], [2.821, 0.724, 5.751], [2.778, 3.636, 12.484], [9.991, 2.781, 5.59], [5.817, 1.832, 11.672], [9.069, 2.975, 8.06], [5.611, 6.241, 12.333], [6.768, 6.92, 7.311], [9.789, 1.638, 8.617], [0.836, 6.633, 6.57], [2.911, 2.377, 13.458], [7.237, 9.408, 7.065], [4.575, 9.985, 10.998], [10.332, 1.94, 10.068], [10.337, 3.216, 12.288], [3.229, 7.18, 5.497], [1.272, 0.677, 5.236], [9.097, 5.43, 11.427], [7.336, 3.476, 13.159], [6.061, 8.522, 9.339], [3.929, 2.461, 20.418], [9.097, 5.751, 20.886], [6.881, 3.354, 18.783], [10.382, 5.604, 24.494], [2.325, 5.61, 24.534], [7.893, 3.862, 22.726], [5.003, 4.196, 20.292], [1.177, 0.354, 24.114], [0.616, 10.242, 19.815], [10.419, 3.853, 22.537], [2.326, 9.103, 24.534], [10.65, 5.814, 17.078], [5.126, 5.616, 24.475], [0.415, 7.174, 15.442], [3.757, 9.108, 22.999], [8.379, 4.025, 20.145], [0.813, 3.862, 17.579], [1.036, 7.395, 19.426], [5.128, 2.115, 24.477], [9.479, 9.438, 17.969], [10.419, 7.356, 22.538], [5.168, 7.36, 22.517], [1.552, 1.868, 18.02], [8.676, 2.235, 20.862], [9.01, 5.611, 23.022], [4.478, 7.575, 18.687], [9.009, 2.111, 23.021], [1.177, 7.356, 24.116], [7.895, 7.363, 22.726], [6.418, 0.364, 24.109], [5.127, 9.113, 24.473], [2.906, 6.187, 19.082], [1.178, 3.855, 24.116], [2.639, 0.356, 22.716], [5.167, 3.859, 22.521], [2.959, 10.164, 18.378], [0.998, 8.44, 16.799], [9.386, 3.723, 18.372], [6.419, 3.862, 24.109], [5.297, 0.523, 18.962], [3.033, 9.006, 20.89], [7.567, 5.613, 24.538], [0.522, 0.475, 15.912], [2.641, 3.859, 22.719], [10.382, 9.112, 24.493], [9.76, 7.433, 18.063], [4.568, 0.371, 15.68], [2.329, 2.105, 24.533], [9.111, 8.693, 20.82], [6.419, 7.363, 24.106], [7.916, 6.931, 18.645], [4.51, 4.891, 18.534], [7.501, 7.2, 20.607], [7.885, 2.993, 17.106], [1.811, 4.563, 19.047], [3.758, 2.108, 23.002], [7.57, 2.115, 24.544], [7.891, 0.365, 22.727], [3.562, 1.594, 18.67], [7.567, 9.114, 24.539], [3.757, 5.61, 23.001], [4.527, 9.27, 19.6], [2.638, 7.358, 22.714], [9.009, 9.114, 23.02], [0.159, 8.507, 14.005], [4.19, 2.512, 14.45], [6.674, 5.303, 20.571], [5.166, 0.361, 22.52], [10.387, 2.105, 24.49], [10.417, 0.352, 22.534], [0.998, 10.283, 17.864], [0.904, 8.686, 20.893], [5.183, 9.594, 14.829], [2.998, 6.398, 16.993], [8.49, 9.848, 15.474], [4.217, 2.433, 16.953], [1.568, 1.994, 14.278], [3.728, 5.612, 20.865], [4.401, 5.261, 15.305], [9.574, 1.308, 14.15], [2.975, 5.482, 15.753], [7.98, 0.233, 19.667], [8.23, 1.121, 17.255], [0.195, 1.708, 15.062], [6.407, 8.846, 20.275], [6.331, 10.139, 14.015], [5.844, 6.38, 17.009], [6.355, 2.196, 15.691], [10.266, 2.914, 15.892], [3.953, 9.099, 14.096], [4.895, 1.907, 15.714], [1.871, 9.284, 12.74], [8.999, 7.543, 16.111], [2.223, 4.179, 16.064], [5.75, 8.652, 15.896], [2.136, 6.255, 14.694]]}, "run_times": ["melt and quench of 2 cells with the learned potential PET-MAD, 64 runs (168 atoms): 2,144 to 7,727 s each on 4 vCPUs (AMD EPYC, Intel Xeon).", "r²SCAN relaxation, 127 runs (168 atoms): 392 to 2,006 s each on 16 vCPUs (AMD EPYC, Intel Xeon).", "HSE06 single point, 4 runs (168 atoms): 931 to 1,715 s each on 16 vCPUs (AMD EPYC, Intel Xeon)."]}